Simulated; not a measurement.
{"formula": "(N2H5)(BF4)", "space_group": "C2/c", "property": "band gap", "method": {"name": "HSE06, without phonons or spin–orbit coupling, but for the values that name the coupling", "program": "dft", "known_error": "In our tests on crystals of molecules or rare-gas atoms, HSE06's gap was 2 to 4.6 eV narrower than our G₀W₀'s and 3.8 narrower than one measured band gap, though 0.3 above one edge of absorption."}, "notes": ["Coordinates of k are in the reciprocal axes of the conventional cell."], "structure": {"cell": {"a": 13.418, "b": 5.334, "c": 11.617, "beta": 112.23}, "sites": [["B", "8f", 0.1107, 0.0666, 0.4163], ["N", "8f", 0.1633, 0.3891, 0.1408], ["N", "8f", 0.1551, 0.4146, 0.7216], ["H", "8f", 0.0924, 0.2928, 0.1], ["H", "8f", 0.0922, 0.3029, 0.6708], ["H", "8f", 0.1341, 0.5009, 0.7873], ["H", "8f", 0.1834, 0.4673, 0.0721], ["H", "8f", 0.2259, 0.2663, 0.1925], ["F", "8f", 0.0407, 0.1313, 0.9103], ["F", "8f", 0.0654, 0.2957, 0.4325], ["F", "8f", 0.1304, 0.079, 0.3068], ["F", "8f", 0.2078, 0.0238, 0.5176]], "relaxed_in": "r²SCAN+rVV10", "starting_structure": "a measured one from the Crystallography Open Database"}, "values": {"band_gap_eV": 8.29, "gap_type": "indirect", "valence_top_at": "zone-boundary point k = (1, 0, 0)", "conduction_bottom_at": "Γ", "least_direct_gap_eV": 8.33, "least_direct_gap_at": "Γ", "band_gap_with_spin_orbit_eV": 8.29}, "ground_state": {"method": "r²SCAN+rVV10", "program": "dft", "energy_above_hull_meV_per_atom": 115, "band_gap_eV": 6.97, "magnetic_order": "none"}, "notes_on_the_results": {"notes": ["Spin–orbit coupling doesn't change the gap in r²SCAN on this structure, and so is taken not to change HSE06's.", "The remaining notes are on the crystal's structure and ground state.", "Its volume ends 9% smaller and its cell's c ends 6% shorter than in the measured structure from which it began. The calculation leaves out thermal and zero-point expansion."]}, "run_times": {"this_property": ["HSE06 single point with band energies (48 atoms, 25 k-points, bands at 5 k-points): 62 s on 16 vCPUs (Intel Xeon).", "r²SCAN single point, 2 runs (48 atoms): 12 s (30 k-points) and 13 s (98 k-points) on 16 vCPUs (Intel Xeon).", "r²SCAN single point with band energies, 2 runs (48 atoms, 30 k-points): 8 s (bands at 10 k-points) and 22 s (bands at 64 k-points) on 16 vCPUs (Intel Xeon).", "r²SCAN+SOC single point with band energies (48 atoms, 30 k-points, with a search for the band edges over many further k-points): 28 s on 16 vCPUs (Intel Xeon).", "Together these used 39 vCPU-minutes.", "Of these, the runs added for a study of the band edges with spin–orbit coupling (methods run: r²SCAN, r²SCAN+SOC) used 22 vCPU-minutes.", "A calculation may also rest on runs that weren't added for it."]}}